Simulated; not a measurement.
{"formula": "Ta2CS2", "space_group": "R-3m", "property": "optical response and colour of a metal", "method": {"name": "r²SCAN+rVV10", "program": "dft", "known_error": "In our tests on 21 metals, its reflectance near 633 nm missed the measured one by 4 percentage points in the median, but by 19 to 28 in copper, TiN and AuAl₂, and in an earlier test by 38 in VN."}, "notes": ["The spectrum is that of independent particles, without local fields or spin–orbit coupling. The free electrons' damping isn't calculated, but taken as 0.1 eV. The transitions between bands are smeared by 0.1 eV, and their lifetimes, which would smooth peaks and dips, are left out.", "A reflectance is a flat surface's at normal incidence, and the colour is that of its mirror reflection in daylight. They and ε are means over polarisations. The film is free-standing and has that mean ε, and the sunlight is AM1.5G. The sphere is far smaller than the wavelength, and a value for a range is a mean over photon energy. The dip is the lowest clear local minimum from 390 to 750 nm, and its place is only rough.", "Local fields would change ε most for light polarised perpendicular to its layers.", "The lowest plasmon is taken as the first energy at which ε₁ rises through zero with an ε₂ under 2, or under 5 if that zero is sharp. The strongest peak of energy loss can lie far higher.", "The remaining notes are on the crystal's structure and ground state.", "A real form can lie above another if it is made at high pressure or temperature. DFT can also misrank two forms, as r²SCAN puts rutile above anatase, and hcp Co above bcc."], "caution": "The crystal's structure or ground state is in some doubt; see the notes after the results.", "structure": {"cell": {"a": 3.277, "c": 25.807}, "sites": [["Ta", "6c", 0, 0, 0.3791], ["C", "3a", 0, 0, 0], ["S", "6c", 0, 0, 0.2255]], "relaxed_in": "r²SCAN+rVV10", "starting_structure": "a calculated one from the Alexandria database"}, "values": {"unscreened_plasma_energy_of_free_electrons_eV": 4.21, "least_unscreened_plasma_energy_over_polarisations_eV": 1.54, "polarisation_of_plasmon_and_onset": "across c", "lowest_plasmon_eV": 1.89, "interband_onset_eV": null, "width_of_clear_window_above_plasmon_eV": 0.0, "reflectance_percent": {"450 nm": 33, "550 nm": 27, "633 nm": 22, "650 nm": 24}, "permittivity_at_633_nm": {"ε1": 6.3, "ε2": 2.6}, "dip_in_reflectance": {"wavelength_nm": 630, "reflectance_percent": 22}, "interband_ε2": {"0.5 eV": 56, "0.75 eV": 23, "1 eV": 6.5, "1.25 eV": 3.1, "1.5 eV": 2.5, "2 eV": 2.6, "3 eV": 10, "5 eV": 13}, "colour_CIELAB": {"L*": 59, "a*": -3, "b*": -9, "C*": 9}, "sunlight_absorbed_by_an_opaque_piece_percent": 51, "daylight_through_a_10_nm_film_percent": 59, "width_of_hyperbolic_range_eV": 1.15, "absorption_of_a_small_sphere_in_water_um2_per_um3": {"400 to 700 nm": 12, "700 to 1350 nm": 12}, "mean_interband_ε2_from_800_to_2500_nm": 15}, "ground_state": {"method": "r²SCAN+rVV10", "program": "dft", "energy_above_hull_meV_per_atom": 16, "magnetic_order": "none"}, "notes_on_the_results": {"notes": ["The free electrons' plasma energy is 4.21 eV (5.0 across c and 1.5 along c). The plasmon is given for light polarised across c, where the crystal conducts best. With the transitions between bands, the lowest plasmon lies at 1.89 eV, where that polarisation's ε₁ rises through zero and ε₂, with the free electrons' part, is 2.3. With such a loss a zero counts only if its width is under a fifth of its energy, and this one's width is 0.25 eV, which depends on the assumed damping. By axis, the lowest plasmons are: 1.89 eV across c and none under 8 eV (a zero at 0.36 eV is too damped) along c.", "Up to 8 eV, the mean ε₂ of the transitions between bands has local peaks of 56 at 0.5 eV, 13 at 3.3 eV and 15 at 4.8 eV. For light polarised across c, the ε₂ of the transitions between bands is already over 1 at 0.3 eV, the lowest energy that is looked at, so no onset is given. It is over 1 at the plasmon, so no clear window, in which it would stay under 1, opens there.", "At 633 nm, by axis, ε is 1.3 + 2.5i across c and 16 + 2.7i along c. Depending on the polarisation, it reflects 14% across c and 37% along c, a contrast of 23 points.", "Between 0.5 and 5 eV, a small sphere of it in water absorbs with its most prominent peak at 1.72 eV, where its cross-section for each volume is 48 μm² per μm³ and ε is −3.2 + 2.5i for the polarisation that absorbs most. The sphere's plasmon needs ε₁ near −3.5 and a small ε₂.", "From 0.60 eV to 1.75 eV the crystal is hyperbolic: ε₁ is negative for one polarisation and positive for another, and in both larger in size than ε₂. The loss matters least at 1.20 eV, where ε is −20 + 5.8i across c and 13 + 1.7i along c. Its lower end is set by the negative ε₁, and just beyond it ε is −80 + 82i across c. Its upper end is set by the negative ε₁, and just beyond it ε is −2.4 + 2.4i across c.", "The remaining notes are on the crystal's structure and ground state.", "The crystal's relaxation moved far from the starting structure.", "The crystal's relaxation began in space group C2/m with 5 atoms in the primitive cell, and ended within 0.03 Å of the higher symmetry of space group R-3m.", "The crystal lies 16 meV per atom above another structure of this formula, one from our own calculations in space group P3m1."]}, "run_times": {"this_property": ["r²SCAN+rVV10 single point with independent-particle optics (5 atoms, 784 k-points, 392-point k-mesh for the optics, 58 bands, k·p interpolation between the k-points): 42 s on 4 vCPUs (AMD EPYC)."]}}